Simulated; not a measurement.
{"formula": "Zr4RhN2", "space_group": "Cmcm", "property": "electric field gradients and quadrupole couplings", "method": {"name": "r²SCAN", "program": "dft", "known_error": "In our tests on 74 crystals, 83 quadrupole couplings of various elements lay typically 10% from the measured ones, and within 25% four times in five, though small ones can be far off."}, "notes": ["The gradients are for atoms at rest. Vzz is the tensor's principal value of largest size. A coupling is the size of eQVzz/h, for the isotope's tabulated quadrupole moment Q (Stone, IAEA, INDC(NDS)-0833, 2021). A site's number counts its element's sites in the structure's order."], "caution": "Some of these results are doubtful; see the notes after them.", "values": {"sites": {"Zr1": {"Vzz_1e21_V_per_m2": 4.02, "asymmetry": 0.27, "isotope": "91Zr", "quadrupole_coupling_size_MHz": 17.1, "highest_NQR_line_MHz": 5.06}, "Zr2": {"Vzz_1e21_V_per_m2": 3.58, "asymmetry": 0.44, "isotope": "91Zr", "quadrupole_coupling_size_MHz": 15.3, "highest_NQR_line_MHz": 4.42}, "Zr3": {"Vzz_1e21_V_per_m2": 2.97, "asymmetry": 0.67, "isotope": "91Zr", "quadrupole_coupling_size_MHz": 12.6, "highest_NQR_line_MHz": 3.53}, "Rh": {"Vzz_1e21_V_per_m2": 12.5, "asymmetry": 0.74}, "N": {"Vzz_1e21_V_per_m2": -0.34, "asymmetry": 0.31, "Vzz_axis": "at 89° to its shortest bond (to Zr)", "isotope": "14N", "quadrupole_coupling_size_MHz": 0.17, "highest_NQR_line_MHz": 0.14}}}, "structure": {"cell": {"a": 3.302, "b": 11.126, "c": 11.832}, "sites": [["Zr", "4a", 0, 0, 0], ["Zr", "4c", 0, 0.4276, 0.25], ["Zr", "8f", 0, 0.2663, 0.6077], ["Rh", "4c", 0, 0.1104, 0.25], ["N", "8f", 0, 0.3671, 0.0593]], "relaxed_in": "r²SCAN", "starting_structure": "a calculated one from the Alexandria database"}, "ground_state": {"method": "r²SCAN", "program": "dft", "energy_above_hull_meV_per_atom": 15, "magnetic_order": "none"}, "notes_on_the_results": {"notes": ["By Löwdin's projections, N's p orbital along the axis of Vzz holds 1.42 electrons, and the two across it 1.40 each on average. These counts move charge from anions to cations, so they compare only between sites with like neighbours, and to about 0.03 electron. In our tests an imbalance of under 0.2 electron followed the gradient poorly.", "At Zr1, Zr2, Zr3 and Rh, a coarser mesh of k-points may change the gradient by up to a quarter, or by 0.04 × 10²¹ V/m² where it is small."]}, "run_times": {"this_property": ["r²SCAN single point with electric field gradients, 2 runs (14 atoms): 12 s (450 k-points) and 18 s (882 k-points) on 16 vCPUs (AMD EPYC).", "r²SCAN single point (14 atoms, 450 k-points): 17 s on 16 vCPUs (AMD EPYC).", "Together these used 13 vCPU-minutes."]}}